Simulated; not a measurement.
{"formula": "CoNi7Cu4", "space_group": "P-3m1", "property": "plasma frequency and Fermi velocity", "method": {"name": "r²SCAN", "program": "The DFT code and BoltzTraP2 26.3.1", "known_error": "In our tests on 28 metals, its plasma frequencies missed the measured ones by 13% in the median and were mostly too high, most of all in the magnets Fe and FeSn, at 1.7 and 2.6 times the measured."}, "notes": ["BoltzTraP2 interpolated the bands from 1262 irreducible k-points. The sums over the Fermi surface are at 300 K, without spin–orbit coupling. The plasma frequency is Drude's, unscreened. All electrons are taken to have one mean free path λ, which isn't calculated. Correlations that make electrons heavier are left out.", "These are the figures of the magnetic order that is given, and can change much with that order.", "The remaining notes are on the crystal's structure and ground state.", "r²SCAN puts the magnetic metals Cr, Fe and Co too low in energy beside many of their compounds, so one that has been made can seem unstable, most of all where that element is among its competing phases.", "r²SCAN can give a metal moments that are too large, or that the real one lacks, and can choose the wrong order."], "caution": "The crystal's structure or ground state is in some doubt; see the notes after the results.", "structure": {"cell": {"a": 2.474, "c": 24.446}, "sites": [["Co", "1a", 0, 0, 0], ["Ni", "1b", 0, 0, 0.5], ["Ni", "2c", 0, 0, 0.2509], ["Ni", "2d", "1/3", "2/3", 0.0818], ["Ni", "2d", "1/3", "2/3", 0.332], ["Cu", "2d", "1/3", "2/3", 0.5836], ["Cu", "2d", "1/3", "2/3", 0.8333]], "relaxed_in": "r²SCAN", "starting_structure": "a calculated one from the Alexandria database"}, "values": {"plasma_frequency_eV": 6.34, "rms_fermi_velocity_1e5_m_per_s": 4.13, "resistivity_times_mean_free_path_1e-16_ohm_m2": 6.65, "lowest_plasma_frequency_eV": 5.24, "highest_plasma_frequency_eV": 6.82, "resistivity_times_mean_free_path_along_best_axis_1e-16_ohm_m2": 5.42, "resistivity_times_mean_free_path_along_worst_axis_1e-16_ohm_m2": 12.2, "spin_polarisation_of_current_percent": 44}, "ground_state": {"method": "r²SCAN", "program": "dft", "energy_above_hull_meV_per_atom": 39, "magnetic_order": "ferromagnetic", "kind_of_order_is_decided_in_this_method": false}, "notes_on_the_results": {"notes": ["The plasma frequency is 6.82 eV in the ab plane and 5.24 along c, with a root mean square of 6.34.", "The resistivity times λ is 5.42 × 10⁻¹⁶ Ω m² in the ab plane and 12.2 along c, with a harmonic mean of 6.65.", "The mean plasma frequency is 5.38 eV for the majority spin and 3.35 eV for the minority spin, which add in squares. In these sums the two spins have 0.16 and 0.81 states per eV and atom, with root-mean-square velocities of 8.71 and 2.39 × 10⁵ m/s. With one relaxation time, the current's spin polarisation is 44%, in favour of the majority spin.", "The remaining notes are on the crystal's structure and ground state.", "The magnetic order is undecided, since the lowest states are too close to rank with confidence."]}, "run_times": {"this_property": ["r²SCAN single point with band energies, 15 runs (12 atoms, 800 k-points, spin-polarised): from 17 s (bands at 80 k-points) to 74 s (bands at 169 k-points) on 16 vCPUs, summing to 13 min.", "BoltzTraP2, band interpolation and Boltzmann transport, 4 runs (12 atoms): from 40 s (35 bands, 80 irreducible k-points) to 60 s (36 bands, 513 irreducible k-points) on 4 vCPUs (AMD EPYC), summing to 3.5 min.", "Together these used 3.6 vCPU-hours."]}}